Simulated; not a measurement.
{"formula": "NH4V(HPO3)2", "space_group": "Cmc2_1", "property": "band gap", "method": {"name": "HSE06, without phonons or spin–orbit coupling", "program": "dft", "known_error": "In our tests on seven magnetic oxides of Ti or V, HSE06's gap was 0.9 to 2.2 eV wider than the measured one."}, "notes": ["Whether the gap is direct is judged in the zone of the magnetic cell, which is twice as large as the crystal's primitive cell and folds its bands.", "Excitations within a partly filled d shell can absorb light far below this gap.", "The remaining notes are on the crystal's structure and ground state.", "r²SCAN+U+rVV10 can choose the wrong magnetic order, or give one to a crystal that really has none.", "With a U, an order of the d orbitals can distort a crystal far more than it really does."], "structure": {"cell": {"a": 5.306, "b": 9.335, "c": 12.364}, "sites": [["N", "4a", 0, 0.1719, 0], ["H", "4a", 0, 0.0973, 0.0619], ["H", "4a", 0, 0.1712, 0.5501], ["H", "4a", 0, 0.2706, 0.0347], ["H", "4a", 0, 0.5, 0.2339], ["H", "8b", 0.1602, 0.1617, 0.9538], ["V", "4a", 0, 0.1702, 0.2916], ["P", "4a", 0, 0.1625, 0.663], ["P", "4a", 0, 0.4963, 0.8465], ["O", "4a", 0, 0.0024, 0.6875], ["O", "4a", 0, 0.3495, 0.3904], ["O", "8b", 0.2373, 0.4173, 0.8846], ["O", "8b", 0.2381, 0.2387, 0.7002]], "relaxed_in": "r²SCAN+U+rVV10 (U = 1 eV on V)", "starting_structure": "a calculated one from the Materials Cloud three-dimensional crystals database, as copied in the data set Massive Atomic Diversity"}, "values": {"band_gap_eV": 3.29, "gap_type": "direct", "least_direct_gap_eV": 3.29, "sizes_of_the_largest_moments_within_atomic_spheres_μB": {"V": 1.55}}, "ground_state": {"method": "r²SCAN+U+rVV10", "program": "dft", "energy_above_hull_meV_per_atom": 0, "band_gap_eV": 1.62, "magnetic_order": "antiferromagnetic"}, "notes_on_the_results": {"notes": ["The remaining notes are on the crystal's structure and ground state.", "The crystal's relaxation began in space group P6_3mc with 32 atoms in the primitive cell, and didn't keep that symmetry."]}, "run_times": {"this_property": ["HSE06 single point with band energies (64 atoms, 12 k-points, bands at 4 k-points, spin-polarised): 78 s on 32 vCPUs (AMD EPYC)."]}}